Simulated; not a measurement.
{"formula": "K2Pa2O5F2", "space_group": "I4/mmm", "property": "spin–orbit splittings at the band edges", "method": {"name": "r²SCAN with spin–orbit coupling", "program": "dft", "known_error": "In our tests on 11 semiconductors with no atom heavier than tellurium, r²SCAN's split-off energies were typically 5% under the measured ones (in Carrier and Wei, arXiv:cond-mat/0403409), while its gaps are usually too narrow, and its spin splittings have had only one test against measurement (Sakano et al., arXiv:1205.3005)."}, "notes": ["The bands, and so the gap, were made self-consistent with spin–orbit coupling, with no atom moved.", "The crystal has an inversion, which with time reversal keeps every level twofold, so no band's spins are split.", "Coordinates of k are in the reciprocal axes of the conventional cell.", "The remaining notes are on the crystal's structure and ground state.", "Few compounds of Pa have been made, so a missing competing phase is likelier than usual.", "Where empty 5f levels set the gap, that in r²SCAN can be far narrower than a hybrid functional's, and we haven't tested it against measurement.", "With spin–orbit coupling a gap in r²SCAN is usually too narrow, so it needn't be nearer the real one than the gap without."], "structure": {"cell": {"a": 4.253, "c": 22.807}, "sites": [["K", "4e", 0, 0, 0.3107], ["Pa", "4e", 0, 0, 0.0929], ["O", "2a", 0, 0, 0], ["O", "8g", 0, 0.5, 0.1073], ["F", "4e", 0, 0, 0.1961]], "relaxed_in": "r²SCAN", "starting_structure": "a calculated one from the Alexandria database"}, "values": {"r²SCAN_gap_without_the_coupling_eV": 3.16, "r²SCAN_gap_with_the_coupling_eV": 2.53, "valence_top_at": "Γ", "conduction_bottom_at": "zone-boundary point k = (0.5, 0.5, 0)", "valence_spin_splitting_meV": 0, "valence_spin_splitting_coefficient_α_eV_Å": 0, "conduction_spin_splitting_meV": 0, "conduction_spin_splitting_coefficient_α_eV_Å": 0}, "ground_state": {"method": "r²SCAN", "program": "dft", "energy_above_hull_meV_per_atom": 54, "magnetic_order": "none"}, "notes_on_the_results": {"notes": ["Without the coupling, neither edge is a threefold level that lies clear of the other bands, so no split-off energy is given."]}, "run_times": {"this_property": ["r²SCAN+SOC single point with band energies (11 atoms, 49 k-points, with a search for the band edges over many further k-points): 15 s on 16 vCPUs (Intel Xeon)."]}}